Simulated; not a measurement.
{"formula": "Co3Nb(PO4)4", "space_group": "Pm", "property": "altermagnetism and spin splitting", "method": {"name": "r²SCAN+U (U = 2.3 eV on Co)", "program": "dft", "known_error": "Its classing of a given order agreed with a second analysis for all 137 antiferromagnets in our tests, so it is as sure as the calculated order and structure."}, "notes": ["These values belong to the calculated collinear order, which may well not be the real one, and another order would have others.", "The remaining notes are on the crystal's structure and ground state.", "In our tests on oxides, the gap in r²SCAN with a U missed measured ones by 0.5 eV on average, and was about as often too wide as too narrow.", "r²SCAN+U can choose the wrong magnetic order, or give one to a crystal that really has none."], "structure": {"cell": {"a": 4.913, "b": 5.899, "c": 9.845, "beta": 90.84}, "sites": [["Co", "1a", 0, 0, 0], ["Co", "1a", 0.3856, 0, 0.4825], ["Co", "1b", 0.5191, 0.5, 0.0327], ["Nb", "1b", 0.9048, 0.5, 0.546], ["P", "1a", 0.566, 0, 0.1675], ["P", "1a", 0.8789, 0, 0.6797], ["P", "1b", 0.0536, 0.5, 0.8686], ["P", "1b", 0.319, 0.5, 0.355], ["O", "1a", 0.1777, 0, 0.6517], ["O", "1a", 0.257, 0, 0.1382], ["O", "1a", 0.6046, 0, 0.3209], ["O", "1a", 0.7989, 0, 0.8259], ["O", "1b", 0.1141, 0.5, 0.7065], ["O", "1b", 0.2914, 0.5, 0.2066], ["O", "1b", 0.6156, 0.5, 0.4074], ["O", "1b", 0.7493, 0.5, 0.8704], ["O", "2c", 0.1662, 0.3026, 0.4314], ["O", "2c", 0.1969, 0.2921, 0.9287], ["O", "2c", 0.7112, 0.2025, 0.0985], ["O", "2c", 0.7366, 0.207, 0.6016]], "relaxed_in": "r²SCAN+U (U = 2.3 eV on Co)", "starting_structure": "a calculated one from the Alexandria database"}, "values": {"is_altermagnet": false, "largest_spin_moment_within_a_sphere_μB": 2.97}, "ground_state": {"method": "r²SCAN+U", "program": "dft", "energy_above_hull_meV_per_atom": 75, "magnetic_order": "antiferromagnetic", "kind_of_order_is_decided_in_this_method": false}, "notes_on_the_results": {"notes": ["In the calculated order, spins are opposed in half of the Co1–Co3 pairs at 3.80 Å and in half at 3.91 Å. An element's sites are numbered as they come in the structure. The real crystal's pattern can be another.", "It isn't an altermagnet, since a translation takes one spin's atoms to the other's, which makes the two spins' bands the same at every k-point. None of the orders that were searched is one."]}}